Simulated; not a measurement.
{"formula": "Te2O5", "space_group": "P2_1", "property": "core-level shift in X-ray photoemission", "of": {"line": "O 1s", "reference": "IrO₂, in space group 136"}, "method": {"name": "r²SCAN without spin–orbit coupling, with a core electron taken out of one atom in a supercell of 56 atoms, and the valence electrons relaxed (ΔSCF). Our own script subtracts the reference crystal's result", "program": "VASP 6.6.1, with our DFT code and pydefect 0.10.1 for a charged supercell's images", "known_error": "In our tests on 16 lines of oxides with a gap, 11 shifts were 0.4 to 1.5 eV above the measured ones, by 1.1 on average, and the others, which were Ti's and those of the narrow-gap Bi₂O₂Se, were up to 0.8 below them."}, "notes": ["The hole leaves the supercell charged. The screening part includes a correction of +0.52 eV for its periodic images, with the electrons' permittivity of 3.7 to 4.8 that our DFT code gives in r²SCAN.", "Counted from the valence band's top, as the known error's measurements of such crystals are too, a shift tells as much of that top as of the atom's charge. Counted from the Fermi level, as most spectra are, the line would lie higher by up to that top's real distance from the conduction band. The top is r²SCAN's, whose error differs between kinds of state, so a small shift between two crystals with unlike tops may be the functional's.", "The sites of O are numbered as the structure lists them, and a value without a site is the mean over its atoms.", "A positive shift is a higher binding energy than the reference's. The initial-state part is from the level's depth in the ground state, and the screening part is positive where the hole is screened less well than in the reference. Satellites, vibrations and surfaces are left out.", "The level's depth is from the crystal's own cell, and the screening part from two runs of the supercell with the same settings, with the hole and without. There the hole's atom is a species of its own, and the others may have softer PAW files.", "The reference was calculated at its measured structure.", "The remaining notes are on the crystal's structure and ground state.", "The gap in r²SCAN is typically 20 to 30% too narrow, by our tests."], "values": {"binding_energy_from_the_valence_band_top_eV": 528.77, "binding_energy_shift_eV": -1.23, "initial_state_part_eV": -2.75, "screening_part_eV": 1.52, "binding_energy_from_the_valence_band_top_by_site_eV": {"O1": 528.91, "O2": 528.49, "O3": 529.05, "O4": 528.47, "O5": 528.93}, "binding_energy_shift_by_site_eV": {"O1": -1.09, "O2": -1.51, "O3": -0.95, "O4": -1.53, "O5": -1.07}, "initial_state_part_by_site_eV": {"O1": -2.6, "O2": -2.91, "O3": -2.51, "O4": -3.05, "O5": -2.7}, "screening_part_by_site_eV": {"O1": 1.51, "O2": 1.4, "O3": 1.56, "O4": 1.52, "O5": 1.63}, "counted_from": "the valence band's top", "reference_counted_from": "the Fermi level"}, "structure": {"cell": {"a": 5.411, "b": 4.73, "c": 8.029, "beta": 103.83}, "sites": [["Te", "2a", 0.1378, 0, 0.3785], ["Te", "2a", 0.2562, 0.3866, 0.0106], ["O", "2a", 0.0336, 0.6477, 0.0966], ["O", "2a", 0.1223, 0.3467, 0.4885], ["O", "2a", 0.1676, 0.5798, 0.7932], ["O", "2a", 0.333, 0.2078, 0.2238], ["O", "2a", 0.4692, 0.1464, 0.9085]], "relaxed_in": "r²SCAN", "starting_structure": "a measured one from the Crystallography Open Database"}, "ground_state": {"method": "r²SCAN", "program": "our DFT code", "energy_above_hull_meV_per_atom": 0, "magnetic_order": "none"}, "run_times": {"this_property": ["Our DFT code, r²SCAN DFPT permittivity and Born charges with their ground state (14 atoms, 90 k-points, 90-point k-mesh for the density and further k-points of its own for the field's response): 14 s on 16 vCPUs (AMD EPYC).", "pydefect, image-charge correction: 2 s on 4 vCPUs (AMD EPYC).", "Its runs, timed or not, include those on its reference."]}}